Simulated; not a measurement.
{"series": "Capture at the (+1/0) level of O_N in β-Si₃N₄, alone and with a neighbouring defect", "what_changes": "the neighbour", "about": "These values are gathered from the members' own records, and the series may have further members that aren't given here. A pair of members is compared in the methods that have both. The methods disagree on it if two put it in opposite orders, each by more than any stated margin, and it's otherwise too close to tell if one is within that margin. Signs are counted likewise. A percentage is null where the mean size is within the margin. Agreement between methods doesn't show that they're right.", "quantities": [{"quantity": "the level above the valence band, in eV", "methods_and_checks": ["DFT, in supercells of 120 to 224 sites, with the screened hybrid HSE06, r²SCAN with 1/ε∞ of exact exchange (DD-r²SCAN), the middle-range hybrid HISS and plain r²SCAN. Each has its own band edges and its own curves, along the line between the two charges' minima. A small v is a vacancy. HSE06's levels passed their lab check, missing 55 measured ones, mostly in Si, Ge and GaN, by 0.13 eV on average (10% of the gap), while HISS's and r²SCAN's failed it. HSE06's differences within a host missed by 0.14 eV, nearly their own mean size, its only three in oxides were about 0.4 eV too shallow, and no gate oxide or silicon nitride was checked."], "members": [{"member": "O_N", "note": "Its own record has further notes.", "HSE06": 4.15, "DD-r²SCAN": 4.62, "HISS": 4.7, "r²SCAN": 3.44}, {"member": "O_N–v_N", "HSE06": 1.7, "HISS": 2.18, "r²SCAN": 1.18}, {"member": "C_N–O_N", "note": "Its own record has further notes.", "HSE06": 1.21, "DD-r²SCAN": 1.84, "r²SCAN": 0.68}, {"member": "C_Si–O_N", "HSE06": 3.25, "DD-r²SCAN": 3.68, "HISS": 3.68, "r²SCAN": 2.59}, {"member": "O_N–O_N", "note": "Its own record has further notes.", "HSE06": 2.32, "DD-r²SCAN": 3.02, "HISS": 2.93, "r²SCAN": 1.81}, {"member": "O_N–P_Si", "note": "Its own record has further notes. In O_N–P_Si(+1), P has left its site. In O_N–P_Si(0), P has left its site.", "DD-r²SCAN": 2.22, "HISS": 2.14, "r²SCAN": 1.01}, {"member": "Ge_Si–O_N", "note": "Its own record has further notes. In Ge_Si–O_N(0), Ge has left its site.", "HSE06": 3.29, "DD-r²SCAN": 3.79, "HISS": 3.89, "r²SCAN": 2.54}, {"member": "Hf_Si–O_N", "HSE06": 4.02, "DD-r²SCAN": 4.57, "HISS": 4.58, "r²SCAN": 3.39}]}, {"quantity": "the mean of the two charges' relaxation energies, in eV", "methods_and_checks": ["DFT, in supercells of 120 to 224 sites, with the screened hybrid HSE06, r²SCAN with 1/ε∞ of exact exchange (DD-r²SCAN), the middle-range hybrid HISS and plain r²SCAN. Each has its own band edges and its own curves, along the line between the two charges' minima. A small v is a vacancy. These missed their lab check: 20 in HSE06, mostly in GaN, were too large by 0.17 eV on average (53% of their mean), as an offset and not a factor, though changes within a host were good to 28%."], "members": [{"member": "O_N", "note": "Its own record has further notes. HSE06's, DD-r²SCAN's, HISS's and r²SCAN's rest on an extended curve.", "DD-r²SCAN": 2.75, "HISS": 2.79}, {"member": "O_N–v_N", "HSE06": 1.05, "DD-r²SCAN": 1.11, "HISS": 1.15, "r²SCAN": 1.0}, {"member": "C_N–O_N", "note": "Its own record has further notes.", "HSE06": 0.83, "DD-r²SCAN": 0.88, "HISS": 0.91, "r²SCAN": 0.75}, {"member": "C_Si–O_N", "HSE06": 0.96, "HISS": 1.05, "r²SCAN": 0.96}, {"member": "O_N–O_N", "note": "Its own record has further notes.", "HSE06": 1.49, "DD-r²SCAN": 1.56, "HISS": 1.61, "r²SCAN": 1.43}, {"member": "O_N–P_Si", "note": "Its own record has further notes. In O_N–P_Si(+1), P has left its site. In O_N–P_Si(0), P has left its site.", "HSE06": 1.31, "DD-r²SCAN": 1.39, "HISS": 1.43}, {"member": "Ge_Si–O_N", "note": "Its own record has further notes. In Ge_Si–O_N(0), Ge has left its site.", "HSE06": 2.32, "DD-r²SCAN": 2.48, "HISS": 2.52, "r²SCAN": 2.25}, {"member": "Hf_Si–O_N", "HSE06": 0.86, "DD-r²SCAN": 0.94, "HISS": 0.91, "r²SCAN": 0.89}]}, {"quantity": "the classical barrier to capturing an electron, in eV, where the level is in the gap and the curves give one under 2.5", "methods_and_checks": ["DFT, in supercells of 120 to 224 sites, with the screened hybrid HSE06, r²SCAN with 1/ε∞ of exact exchange (DD-r²SCAN), the middle-range hybrid HISS and plain r²SCAN. Each has its own band edges and its own curves, along the line between the two charges' minima. A small v is a vacancy. These missed their lab check: half of 16 in HSE06 were 0.12 to 2.3 eV where the measured activation energy is under 0.09, so a high one doesn't show that the real capture is slow."], "members": [{"member": "O_N", "note": "Its own record has further notes. HSE06's, DD-r²SCAN's, HISS's and r²SCAN's rest on an extended curve.", "DD-r²SCAN": 0.07}, {"member": "O_N–v_N", "note": "HSE06's and HISS's rest on an extended curve."}, {"member": "C_N–O_N", "note": "Its own record has further notes. HSE06's is over 2.5."}, {"member": "C_Si–O_N"}, {"member": "O_N–O_N", "note": "Its own record has further notes."}, {"member": "O_N–P_Si", "note": "Its own record has further notes. In O_N–P_Si(+1), P has left its site. In O_N–P_Si(0), P has left its site. HSE06's, DD-r²SCAN's, HISS's and r²SCAN's rest on an extended curve."}, {"member": "Ge_Si–O_N", "note": "Its own record has further notes. In Ge_Si–O_N(0), Ge has left its site. HSE06's, DD-r²SCAN's, HISS's and r²SCAN's rest on an extended curve.", "DD-r²SCAN": 0.05}, {"member": "Hf_Si–O_N"}]}, {"quantity": "the classical barrier to capturing a hole, in eV, where the level is in the gap and the curves give one under 2.5", "methods_and_checks": ["DFT, in supercells of 120 to 224 sites, with the screened hybrid HSE06, r²SCAN with 1/ε∞ of exact exchange (DD-r²SCAN), the middle-range hybrid HISS and plain r²SCAN. Each has its own band edges and its own curves, along the line between the two charges' minima. A small v is a vacancy. These missed their lab check: half of 16 in HSE06 were 0.12 to 2.3 eV where the measured activation energy is under 0.09, so a high one doesn't show that the real capture is slow."], "members": [{"member": "O_N", "note": "Its own record has further notes."}, {"member": "O_N–v_N", "r²SCAN": 0.02}, {"member": "C_N–O_N", "note": "Its own record has further notes. DD-r²SCAN's and HISS's rest on an extended curve.", "HSE06": 0.06, "r²SCAN": 0.0}, {"member": "C_Si–O_N"}, {"member": "O_N–O_N", "note": "Its own record has further notes.", "r²SCAN": 0.06}, {"member": "O_N–P_Si", "note": "Its own record has further notes. In O_N–P_Si(+1), P has left its site. In O_N–P_Si(0), P has left its site. DD-r²SCAN's rests on an extended curve.", "HSE06": 0.04, "r²SCAN": 0.0}, {"member": "Ge_Si–O_N", "note": "Its own record has further notes. In Ge_Si–O_N(0), Ge has left its site.", "r²SCAN": 0.02}, {"member": "Hf_Si–O_N", "note": "HSE06's is over 2.5."}]}]}